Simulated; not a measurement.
{"material": "amorphous Mg₀.₈Y₀.₂O₁.₁ on 4H-SiC", "family": "amorphous insulators on GaN and silicon carbide", "design": {"channel": "4H-SiC", "host": "Mg", "guest": "Y", "share": 0.2, "nitrogen": 0}, "what": "one periodic stack of amorphous Mg₀.₈Y₀.₂O₁.₁ and 4H-SiC(0001), with two interfaces", "formula": "Mg40Y10C120H24O67Si120", "method": "Quenched from the melt with the learned potential PET-MAD, and partly relaxed in r²SCAN with the channel's inner planes held. The barriers use this stack's line-up, HSE06 edges for the channel, and dielectric-dependent PBE0 edges for the vibrating glass. The channel is two mirrored halves, whose backs are capped with hydrogen and face each other across a gap.", "check_against_measurements": {"summary": "Barriers for holes were compared with 18 photoemission values from three groups, mostly of simple oxides on GaN. A change of insulator within one group's values was 0.63 eV off, against 1.03 eV for predicting no change, but among the metal oxides alone it was hardly better than predicting no change. Barriers for electrons failed the same check (1.6 eV off, no better than no change), and oxynitrides, the interface's own dipole and the other properties are unchecked.", "properties": {"barrier for holes": {"bar": "missed, with an error in a change of 0.63 eV, where 0.5 was allowed and predicting no change gives 1.03", "least_change_taken_as_resolved": "0.65 eV"}}, "failed": {"barrier for electrons": "an error in a change of 1.63 eV, against a bar of 0.50 and 1.60 for predicting no change"}}, "known_limit": "Against 12 measured cases on GaN and SiC, ten of this method's conduction edges were within about 0.8 eV, as often high as low. MgO's was about 3 eV too low, and that of an oxide of Al and Ti 1.5 eV too high. So a change in the barrier for electrons between insulators was no better than predicting none.", "caveats": ["By our own rule, a cell is partly crystallised if its cations' strongest Bragg peak is over half a perfect crystal's. Glassy ones have 0.15 to 0.4 of it, and some lie between.", "The hybrid's gaps of these glasses can miss those of real films by about 2 eV either way. Silica's is 9.9 eV against a measured 8.9 (Afanas'ev and Stesmans, 2000), and MgO's barriers on GaN are 2.3 eV for holes and 0.1 for electrons, against a measured 1.2 and 2.8 (Supardan and colleagues, 2019)."], "why_null": "On GaN, this method put the conduction edge about 3 eV too low for MgO, and 1.5 eV too high for an oxide of Al and Ti, so it gives no barrier for electrons for insulators like those.", "quench_ps": 13.8, "partly_crystallised": false, "strongest_bragg_peak_of_the_cations": 0.356, "barriers_ev": {"electrons": null, "holes": 2.792}, "r2scan_gap_at_one_k_point_ev": 2.092, "largest_force_left_ev_angstrom": 0.119, "structure_from_learned_potential": {"lattice_angstrom": [[9.228, 5.328, 0.0], [-9.228, 5.328, 0.0], [0.0, 0.0, 45.999]], "sites_fractional": [["Si", 0.0029, 0.5061, 0.5955], ["Si", 0.1695, 0.839, 0.5958], ["Si", 0.0033, 0.0051, 0.5961], ["Si", 0.1704, 0.3394, 0.5957], ["Si", 0.3375, 0.6729, 0.5958], ["Si", 0.3357, 0.1719, 0.5963], ["Si", 0.5032, 0.5051, 0.5965], ["Si", 0.6703, 0.8381, 0.5962], ["Si", 0.5023, 0.0046, 0.5953], ["Si", 0.6694, 0.3391, 0.5957], ["Si", 0.8366, 0.6717, 0.5966], ["Si", 0.8369, 0.1716, 0.5953], ["C", 0.1699, 0.672, 0.5822], ["C", 0.3356, 0.005, 0.5822], ["C", 0.1691, 0.1711, 0.5824], ["C", 0.3371, 0.5053, 0.5824], ["C", 0.5039, 0.8382, 0.5821], ["C", 0.5018, 0.3379, 0.5825], ["C", 0.6694, 0.6707, 0.5828], ["C", 0.8363, 0.0038, 0.5823], ["C", 0.6694, 0.1714, 0.5822], ["C", 0.8358, 0.5051, 0.5822], ["C", 0.0021, 0.8377, 0.5825], ["C", 0.0031, 0.3386, 0.5821], ["Si", 0.1672, 0.6675, 0.5411], ["Si", 0.3335, 0.0008, 0.5411], ["Si", 0.167, 0.1672, 0.5412], ["Si", 0.3341, 0.5008, 0.5411], ["Si", 0.5007, 0.834, 0.541], ["Si", 0.5001, 0.3341, 0.5412], ["Si", 0.667, 0.6672, 0.5413], ["Si", 0.8337, 0.0004, 0.5411], ["Si", 0.667, 0.1674, 0.541], ["Si", 0.8336, 0.5009, 0.5411], ["Si", 0.0001, 0.8339, 0.5412], ["Si", 0.0005, 0.3342, 0.541], ["C", 0.1667, 0.5, 0.5274], ["C", 0.3333, 0.8333, 0.5274], ["C", 0.1667, 1.0, 0.5274], ["C", 0.3333, 0.3333, 0.5274], ["C", 0.5, 0.6667, 0.5274], ["C", 0.5, 0.1667, 0.5274], ["C", 0.6667, 0.5, 0.5274], ["C", 0.8333, 0.8333, 0.5274], ["C", 0.6667, 1.0, 0.5274], ["C", 0.8333, 0.3333, 0.5274], ["C", 0.0, 0.6667, 0.5274], ["C", 0.0, 0.1667, 0.5274], ["Si", 0.1667, 0.5, 0.4863], ["Si", 0.3333, 0.8333, 0.4863], ["Si", 0.1667, 1.0, 0.4863], ["Si", 0.3333, 0.3333, 0.4863], ["Si", 0.5, 0.6667, 0.4863], ["Si", 0.5, 0.1667, 0.4863], ["Si", 0.6667, 0.5, 0.4863], ["Si", 0.8333, 0.8333, 0.4863], ["Si", 0.6667, 1.0, 0.4863], ["Si", 0.8333, 0.3333, 0.4863], ["Si", 0.0, 0.6667, 0.4863], ["Si", 0.0, 0.1667, 0.4863], ["C", 0.1667, 0.6667, 0.4726], ["C", 0.3333, 0.0, 0.4726], ["C", 0.1667, 0.1667, 0.4726], ["C", 0.3333, 0.5, 0.4726], ["C", 0.5, 0.8333, 0.4726], ["C", 0.5, 0.3333, 0.4726], ["C", 0.6667, 0.6667, 0.4726], ["C", 0.8333, 0.0, 0.4726], ["C", 0.6667, 0.1667, 0.4726], ["C", 0.8333, 0.5, 0.4726], ["C", 0.0, 0.8333, 0.4726], ["C", 0.0, 0.3333, 0.4726], ["Si", 0.1667, 0.6667, 0.4315], ["Si", 0.3333, 0.0, 0.4315], ["Si", 0.1667, 0.1667, 0.4315], ["Si", 0.3333, 0.5, 0.4315], ["Si", 0.5, 0.8333, 0.4315], ["Si", 0.5, 0.3333, 0.4315], ["Si", 0.6667, 0.6667, 0.4315], ["Si", 0.8333, 0.0, 0.4315], ["Si", 0.6667, 0.1667, 0.4315], ["Si", 0.8333, 0.5, 0.4315], ["Si", 0.0, 0.8333, 0.4315], ["Si", 0.0, 0.3333, 0.4315], ["C", 1.0, 0.5, 0.418], ["C", 0.1667, 0.8333, 0.418], ["C", 0.0, 0.0, 0.418], ["C", 0.1667, 0.3333, 0.418], ["C", 0.3333, 0.6667, 0.418], ["C", 0.3333, 0.1667, 0.418], ["C", 0.5, 0.5, 0.418], ["C", 0.6667, 0.8333, 0.418], ["C", 0.5, 1.0, 0.418], ["C", 0.6667, 0.3333, 0.418], ["C", 0.8333, 0.6667, 0.418], ["C", 0.8333, 0.1667, 0.418], ["Si", 1.0, 0.5, 0.3768], ["Si", 0.1667, 0.8333, 0.3768], ["Si", 0.0, 0.0, 0.3768], ["Si", 0.1667, 0.3333, 0.3768], ["Si", 0.3333, 0.6667, 0.3768], ["Si", 0.3333, 0.1667, 0.3768], ["Si", 0.5, 0.5, 0.3768], ["Si", 0.6667, 0.8333, 0.3768], ["Si", 0.5, 1.0, 0.3768], ["Si", 0.6667, 0.3333, 0.3768], ["Si", 0.8333, 0.6667, 0.3768], ["Si", 0.8333, 0.1667, 0.3768], ["C", 0.1667, 0.6667, 0.3631], ["C", 0.3333, 0.0, 0.3631], ["C", 0.1667, 0.1667, 0.3631], ["C", 0.3333, 0.5, 0.3631], ["C", 0.5, 0.8333, 0.3631], ["C", 0.5, 0.3333, 0.3631], ["C", 0.6667, 0.6667, 0.3631], ["C", 0.8333, 0.0, 0.3631], ["C", 0.6667, 0.1667, 0.3631], ["C", 0.8333, 0.5, 0.3631], ["C", 0.0, 0.8333, 0.3631], ["C", 0.0, 0.3333, 0.3631], ["H", 0.1667, 0.6667, 0.3398], ["H", 0.3333, 0.0, 0.3398], ["H", 0.1667, 0.1667, 0.3398], ["H", 0.3333, 0.5, 0.3398], ["H", 0.5, 0.8333, 0.3398], ["H", 0.5, 0.3333, 0.3398], ["H", 0.6667, 0.6667, 0.3398], ["H", 0.8333, 0.0, 0.3398], ["H", 0.6667, 0.1667, 0.3398], ["H", 0.8333, 0.5, 0.3398], ["H", 0.0, 0.8333, 0.3398], ["H", 0.0, 0.3333, 0.3398], ["Si", 0.9958, 0.4972, 0.0001], ["Si", 0.1701, 0.8315, 0.0003], ["Si", 0.0027, 0.9985, 0.9999], ["Si", 0.1642, 0.3329, 0.9998], ["Si", 0.3311, 0.6646, 0.001], ["Si", 0.3318, 0.1704, 0.9995], ["Si", 0.5015, 0.5034, 0.0001], ["Si", 0.6693, 0.8363, 0.9992], ["Si", 0.499, 0.0049, 0.9999], ["Si", 0.6659, 0.3345, 0.9996], ["Si", 0.839, 0.6712, 0.9991], ["Si", 0.8324, 0.1666, 0.0003], ["C", 0.1644, 0.6633, 0.014], ["C", 0.3328, 0.0028, 0.0134], ["C", 0.1655, 0.1676, 0.0136], ["C", 0.3327, 0.4989, 0.0135], ["C", 0.5, 0.8354, 0.0129], ["C", 0.5005, 0.3353, 0.0133], ["C", 0.6699, 0.6696, 0.0128], ["C", 0.8354, 0.0006, 0.0132], ["C", 0.6666, 0.1686, 0.0135], ["C", 0.8318, 0.5012, 0.0132], ["C", 0.0034, 0.8339, 0.0136], ["C", 0.9991, 0.3333, 0.0139], ["Si", 0.166, 0.6659, 0.0549], ["Si", 0.3331, 0.0007, 0.0546], ["Si", 0.1663, 0.1668, 0.0547], ["Si", 0.3331, 0.4995, 0.0548], ["Si", 0.5002, 0.8339, 0.0544], ["Si", 0.5002, 0.3336, 0.0546], ["Si", 0.6675, 0.6673, 0.0543], ["Si", 0.8338, 0.0, 0.0545], ["Si", 0.6666, 0.1671, 0.0547], ["Si", 0.8329, 0.5003, 0.0545], ["Si", 0.0005, 0.8334, 0.0547], ["Si", 0.0, 0.3334, 0.0548], ["C", 0.1667, 0.5, 0.0683], ["C", 0.3333, 0.8333, 0.0683], ["C", 0.1667, 1.0, 0.0683], ["C", 0.3333, 0.3333, 0.0683], ["C", 0.5, 0.6667, 0.0683], ["C", 0.5, 0.1667, 0.0683], ["C", 0.6667, 0.5, 0.0683], ["C", 0.8333, 0.8333, 0.0683], ["C", 0.6667, 1.0, 0.0683], ["C", 0.8333, 0.3333, 0.0683], ["C", 0.0, 0.6667, 0.0683], ["C", 0.0, 0.1667, 0.0683], ["Si", 0.1667, 0.5, 0.1095], ["Si", 0.3333, 0.8333, 0.1095], ["Si", 0.1667, 1.0, 0.1095], ["Si", 0.3333, 0.3333, 0.1095], ["Si", 0.5, 0.6667, 0.1095], ["Si", 0.5, 0.1667, 0.1095], ["Si", 0.6667, 0.5, 0.1095], ["Si", 0.8333, 0.8333, 0.1095], ["Si", 0.6667, 1.0, 0.1095], ["Si", 0.8333, 0.3333, 0.1095], ["Si", 0.0, 0.6667, 0.1095], ["Si", 0.0, 0.1667, 0.1095], ["C", 0.1667, 0.6667, 0.1232], ["C", 0.3333, 0.0, 0.1232], ["C", 0.1667, 0.1667, 0.1232], ["C", 0.3333, 0.5, 0.1232], ["C", 0.5, 0.8333, 0.1232], ["C", 0.5, 0.3333, 0.1232], ["C", 0.6667, 0.6667, 0.1232], ["C", 0.8333, 0.0, 0.1232], ["C", 0.6667, 0.1667, 0.1232], ["C", 0.8333, 0.5, 0.1232], ["C", 0.0, 0.8333, 0.1232], ["C", 0.0, 0.3333, 0.1232], ["Si", 0.1667, 0.6667, 0.1642], ["Si", 0.3333, 0.0, 0.1642], ["Si", 0.1667, 0.1667, 0.1642], ["Si", 0.3333, 0.5, 0.1642], ["Si", 0.5, 0.8333, 0.1642], ["Si", 0.5, 0.3333, 0.1642], ["Si", 0.6667, 0.6667, 0.1642], ["Si", 0.8333, 0.0, 0.1642], ["Si", 0.6667, 0.1667, 0.1642], ["Si", 0.8333, 0.5, 0.1642], ["Si", 0.0, 0.8333, 0.1642], ["Si", 0.0, 0.3333, 0.1642], ["C", 1.0, 0.5, 0.1778], ["C", 0.1667, 0.8333, 0.1778], ["C", 0.0, 0.0, 0.1778], ["C", 0.1667, 0.3333, 0.1778], ["C", 0.3333, 0.6667, 0.1778], ["C", 0.3333, 0.1667, 0.1778], ["C", 0.5, 0.5, 0.1778], ["C", 0.6667, 0.8333, 0.1778], ["C", 0.5, 1.0, 0.1778], ["C", 0.6667, 0.3333, 0.1778], ["C", 0.8333, 0.6667, 0.1778], ["C", 0.8333, 0.1667, 0.1778], ["Si", 1.0, 0.5, 0.2189], ["Si", 0.1667, 0.8333, 0.2189], ["Si", 0.0, 0.0, 0.2189], ["Si", 0.1667, 0.3333, 0.2189], ["Si", 0.3333, 0.6667, 0.2189], ["Si", 0.3333, 0.1667, 0.2189], ["Si", 0.5, 0.5, 0.2189], ["Si", 0.6667, 0.8333, 0.2189], ["Si", 0.5, 1.0, 0.2189], ["Si", 0.6667, 0.3333, 0.2189], ["Si", 0.8333, 0.6667, 0.2189], ["Si", 0.8333, 0.1667, 0.2189], ["C", 0.1667, 0.6667, 0.2327], ["C", 0.3333, 0.0, 0.2327], ["C", 0.1667, 0.1667, 0.2327], ["C", 0.3333, 0.5, 0.2327], ["C", 0.5, 0.8333, 0.2327], ["C", 0.5, 0.3333, 0.2327], ["C", 0.6667, 0.6667, 0.2327], ["C", 0.8333, 0.0, 0.2327], ["C", 0.6667, 0.1667, 0.2327], ["C", 0.8333, 0.5, 0.2327], ["C", 0.0, 0.8333, 0.2327], ["C", 0.0, 0.3333, 0.2327], ["H", 0.1667, 0.6667, 0.2559], ["H", 0.3333, 0.0, 0.2559], ["H", 0.1667, 0.1667, 0.2559], ["H", 0.3333, 0.5, 0.2559], ["H", 0.5, 0.8333, 0.2559], ["H", 0.5, 0.3333, 0.2559], ["H", 0.6667, 0.6667, 0.2559], ["H", 0.8333, 0.0, 0.2559], ["H", 0.6667, 0.1667, 0.2559], ["H", 0.8333, 0.5, 0.2559], ["H", 0.0, 0.8333, 0.2559], ["H", 0.0, 0.3333, 0.2559], ["O", 0.1713, 0.8442, 0.6316], ["Mg", 0.3274, 0.6763, 0.7053], ["O", 0.1053, 0.4914, 0.851], ["O", 0.4818, 0.3538, 0.9136], ["O", 0.3511, 0.0162, 0.683], ["O", 0.2126, 0.3829, 0.8037], ["Y", 0.7982, 0.1202, 0.7656], ["O", 0.8281, 0.5057, 0.6811], ["O", 0.0026, 0.2112, 0.7353], ["O", 0.2504, 0.0026, 0.9072], ["O", 0.0315, 0.684, 0.7428], ["O", 0.8932, 0.056, 0.9113], ["O", 0.7264, 0.4738, 0.7401], ["Mg", 0.3321, 0.3569, 0.9412], ["Y", 0.3103, 0.6033, 0.8274], ["Mg", 0.8198, 0.3113, 0.9414], ["O", 0.945, 0.3774, 0.7822], ["O", 0.6739, 0.8416, 0.6322], ["Mg", 0.8873, 0.4968, 0.7615], ["O", 0.2186, 0.5268, 0.7373], ["O", 0.1581, 0.3276, 0.9636], ["Mg", 0.4872, 0.8362, 0.9501], ["O", 0.9721, 0.8538, 0.8659], ["O", 0.5022, 0.0056, 0.6311], ["Mg", 0.341, 0.3533, 0.6579], ["Mg", 0.1168, 0.3744, 0.7655], ["Mg", 0.5081, 0.1766, 0.6553], ["Y", 0.1501, 0.1595, 0.8174], ["Y", 0.8462, 0.6592, 0.7141], ["O", 0.5016, 0.5052, 0.9642], ["O", 0.5169, 0.8474, 0.6827], ["Mg", 0.8113, 0.1644, 0.8901], ["Mg", 0.4713, 0.5993, 0.8991], ["O", 0.5972, 0.0093, 0.7978], ["Mg", 0.5162, 0.0101, 0.7076], ["O", 0.6887, 0.6936, 0.6841], ["O", 0.189, 0.0382, 0.7314], ["Mg", 0.8452, 0.1905, 0.703], ["O", 0.6943, 0.6874, 0.9062], ["Mg", 0.6714, 0.0104, 0.6537], ["O", 0.7402, 0.9427, 0.8616], ["Mg", 0.6729, 0.3327, 0.7086], ["O", 0.8355, 0.1697, 0.9648], ["Mg", 0.5012, 0.8591, 0.7656], ["O", 0.0078, 0.995, 0.9639], ["O", 0.9696, 0.3686, 0.9064], ["Mg", 0.3322, 0.1745, 0.7049], ["Mg", 0.5314, 0.8399, 0.8696], ["O", 0.1765, 0.8205, 0.9649], ["Mg", 0.6668, 0.5072, 0.6578], ["O", 0.0138, 0.847, 0.6838], ["Mg", 0.3909, 0.941, 0.8132], ["Y", 0.1984, 0.8878, 0.8673], ["O", 0.1017, 0.1999, 0.8595], ["Mg", 0.1297, 0.3654, 0.8816], ["O", 0.506, 0.5085, 0.6327], ["O", 0.3415, 0.6789, 0.6314], ["O", 0.1791, 0.1967, 0.6828], ["O", 0.0064, 0.0088, 0.6323], ["Mg", 0.187, 0.8648, 0.7132], ["Y", 0.4541, 0.1432, 0.9307], ["O", 0.4953, 0.0095, 0.964], ["O", 0.6804, 0.8992, 0.7456], ["Mg", 0.0119, 0.6759, 0.6578], ["Mg", 0.8413, 0.3483, 0.655], ["O", 0.8526, 0.6801, 0.963], ["Mg", 0.161, 0.3739, 0.7059], ["O", 0.3366, 0.1745, 0.6322], ["O", 0.6676, 0.3347, 0.9631], ["O", 0.5061, 0.3264, 0.6839], ["Y", 0.7468, 0.6909, 0.8617], ["Mg", 0.9486, 0.0176, 0.8738], ["O", 0.367, 0.8337, 0.8503], ["Mg", 0.1679, 0.516, 0.6553], ["O", 0.84, 0.1723, 0.631], ["Mg", 0.9784, 0.3317, 0.8226], ["O", 0.2764, 0.4671, 0.9108], ["O", 0.5163, 0.8037, 0.9105], ["O", 0.6643, 0.8415, 0.9637], ["O", 0.3267, 0.7467, 0.7917], ["Mg", 0.1721, 0.0067, 0.6562], ["Mg", 0.9723, 0.521, 0.8774], ["Mg", 0.6782, 0.8495, 0.7053], ["O", 0.1848, 0.6938, 0.6804], ["O", 0.3662, 0.8463, 0.7333], ["Mg", 0.0365, 0.0591, 0.7127], ["O", 0.6705, 0.3436, 0.6314], ["Mg", 0.7236, 0.8703, 0.9234], ["O", 0.6659, 0.2075, 0.9071], ["Mg", 0.0112, 0.1812, 0.6548], ["Y", 0.6704, 0.5156, 0.9362], ["O", 0.9276, 0.123, 0.8068], ["Mg", 0.8472, 0.8449, 0.6572], ["Mg", 0.2062, 0.6879, 0.7564], ["O", 0.3282, 0.6631, 0.9654], ["O", 0.6903, 0.1745, 0.7318], ["O", 0.2637, 0.0251, 0.8263], ["Mg", 0.9894, 0.1521, 0.9469], ["O", 0.0868, 0.6903, 0.9029], ["O", 0.3319, 0.1852, 0.9641], ["Mg", 0.743, 0.0561, 0.8286], ["O", 0.0018, 0.3387, 0.6787], ["O", 0.8392, 0.6756, 0.6325], ["Mg", 0.5047, 0.6735, 0.6573], ["O", 0.7847, 0.5117, 0.8685], ["Y", 0.0551, 0.8502, 0.9341], ["Mg", 0.3384, 0.8459, 0.6554], ["O", 0.6758, 0.1746, 0.6775], ["O", 0.0041, 0.5113, 0.6313], ["O", 0.1738, 0.3442, 0.6313], ["O", 0.4991, 0.6413, 0.8561], ["O", 0.8496, 0.0157, 0.6851], ["O", 0.3281, 0.5175, 0.6805], ["Mg", 0.6782, 0.3063, 0.8705], ["O", 0.9816, 0.4833, 0.9643], ["Y", 0.1556, 0.5653, 0.9331], ["O", 0.7978, 0.2386, 0.8501]]}, "structure_after_r2scan": {"lattice_angstrom": [[9.228, 5.328, 0.0], [-9.228, 5.328, 0.0], [0.0, 0.0, 45.999]], "sites_fractional": [["Si", 0.0008, 0.502, 0.5955], ["Si", 0.1673, 0.835, 0.5958], ["Si", 0.001, 0.0011, 0.596], ["Si", 0.1683, 0.3354, 0.5957], ["Si", 0.3352, 0.6688, 0.5957], ["Si", 0.3336, 0.168, 0.5962], ["Si", 0.5011, 0.5011, 0.5964], ["Si", 0.668, 0.8341, 0.5961], ["Si", 0.5002, 0.0006, 0.5953], ["Si", 0.6673, 0.335, 0.5956], ["Si", 0.8345, 0.6678, 0.5965], ["Si", 0.8347, 0.1676, 0.5953], ["C", 0.1679, 0.6684, 0.5823], ["C", 0.3338, 0.0015, 0.5823], ["C", 0.1672, 0.1677, 0.5824], ["C", 0.3352, 0.5018, 0.5824], ["C", 0.5018, 0.8346, 0.5822], ["C", 0.5001, 0.3345, 0.5825], ["C", 0.6676, 0.6673, 0.5828], ["C", 0.8344, 0.0004, 0.5823], ["C", 0.6674, 0.1679, 0.5822], ["C", 0.834, 0.5016, 0.5823], ["C", 0.0004, 0.8344, 0.5825], ["C", 0.0012, 0.3351, 0.5822], ["Si", 0.1668, 0.6669, 0.5412], ["Si", 0.3333, 0.0002, 0.5412], ["Si", 0.1667, 0.1666, 0.5412], ["Si", 0.3338, 0.5003, 0.5412], ["Si", 0.5004, 0.8334, 0.5411], ["Si", 0.4998, 0.3335, 0.5413], ["Si", 0.6667, 0.6666, 0.5414], ["Si", 0.8334, 0.9998, 0.5412], ["Si", 0.6667, 0.1668, 0.5411], ["Si", 0.8333, 0.5003, 0.5412], ["Si", 0.9999, 0.8334, 0.5413], ["Si", 0.0002, 0.3336, 0.5411], ["C", 0.1667, 0.5, 0.5274], ["C", 0.3333, 0.8333, 0.5274], ["C", 0.1667, 1.0, 0.5274], ["C", 0.3333, 0.3333, 0.5274], ["C", 0.5, 0.6667, 0.5274], ["C", 0.5, 0.1667, 0.5274], ["C", 0.6667, 0.5, 0.5274], ["C", 0.8333, 0.8333, 0.5274], ["C", 0.6667, 1.0, 0.5274], ["C", 0.8333, 0.3333, 0.5274], ["C", 0.0, 0.6667, 0.5274], ["C", 0.0, 0.1667, 0.5274], ["Si", 0.1667, 0.5, 0.4863], ["Si", 0.3333, 0.8333, 0.4863], ["Si", 0.1667, 1.0, 0.4863], ["Si", 0.3333, 0.3333, 0.4863], ["Si", 0.5, 0.6667, 0.4863], ["Si", 0.5, 0.1667, 0.4863], ["Si", 0.6667, 0.5, 0.4863], ["Si", 0.8333, 0.8333, 0.4863], ["Si", 0.6667, 1.0, 0.4863], ["Si", 0.8333, 0.3333, 0.4863], ["Si", 0.0, 0.6667, 0.4863], ["Si", 0.0, 0.1667, 0.4863], ["C", 0.1667, 0.6667, 0.4726], ["C", 0.3333, 0.0, 0.4726], ["C", 0.1667, 0.1667, 0.4726], ["C", 0.3333, 0.5, 0.4726], ["C", 0.5, 0.8333, 0.4726], ["C", 0.5, 0.3333, 0.4726], ["C", 0.6667, 0.6667, 0.4726], ["C", 0.8333, 0.0, 0.4726], ["C", 0.6667, 0.1667, 0.4726], ["C", 0.8333, 0.5, 0.4726], ["C", 0.0, 0.8333, 0.4726], ["C", 0.0, 0.3333, 0.4726], ["Si", 0.1667, 0.6667, 0.4315], ["Si", 0.3333, 0.0, 0.4315], ["Si", 0.1667, 0.1667, 0.4315], ["Si", 0.3333, 0.5, 0.4315], ["Si", 0.5, 0.8333, 0.4315], ["Si", 0.5, 0.3333, 0.4315], ["Si", 0.6667, 0.6667, 0.4315], ["Si", 0.8333, 0.0, 0.4315], ["Si", 0.6667, 0.1667, 0.4315], ["Si", 0.8333, 0.5, 0.4315], ["Si", 0.0, 0.8333, 0.4315], ["Si", 0.0, 0.3333, 0.4315], ["C", 1.0, 0.5, 0.418], ["C", 0.1667, 0.8333, 0.418], ["C", 0.0, 0.0, 0.418], ["C", 0.1667, 0.3333, 0.418], ["C", 0.3333, 0.6667, 0.418], ["C", 0.3333, 0.1667, 0.418], ["C", 0.5, 0.5, 0.418], ["C", 0.6667, 0.8333, 0.418], ["C", 0.5, 1.0, 0.418], ["C", 0.6667, 0.3333, 0.418], ["C", 0.8333, 0.6667, 0.418], ["C", 0.8333, 0.1667, 0.418], ["Si", 1.0, 0.5, 0.3768], ["Si", 0.1667, 0.8333, 0.3768], ["Si", 0.0, 0.0, 0.3768], ["Si", 0.1667, 0.3333, 0.3768], ["Si", 0.3333, 0.6667, 0.3768], ["Si", 0.3333, 0.1667, 0.3768], ["Si", 0.5, 0.5, 0.3768], ["Si", 0.6667, 0.8333, 0.3768], ["Si", 0.5, 1.0, 0.3768], ["Si", 0.6667, 0.3333, 0.3768], ["Si", 0.8333, 0.6667, 0.3768], ["Si", 0.8333, 0.1667, 0.3768], ["C", 0.1667, 0.6667, 0.3631], ["C", 0.3333, 0.0, 0.3631], ["C", 0.1667, 0.1667, 0.3631], ["C", 0.3333, 0.5, 0.3631], ["C", 0.5, 0.8333, 0.3631], ["C", 0.5, 0.3333, 0.3631], ["C", 0.6667, 0.6667, 0.3631], ["C", 0.8333, 0.0, 0.3631], ["C", 0.6667, 0.1667, 0.3631], ["C", 0.8333, 0.5, 0.3631], ["C", 0.0, 0.8333, 0.3631], ["C", 0.0, 0.3333, 0.3631], ["H", 0.1667, 0.6667, 0.3398], ["H", 0.3333, 0.0, 0.3398], ["H", 0.1667, 0.1667, 0.3398], ["H", 0.3333, 0.5, 0.3398], ["H", 0.5, 0.8333, 0.3398], ["H", 0.5, 0.3333, 0.3398], ["H", 0.6667, 0.6667, 0.3398], ["H", 0.8333, 0.0, 0.3398], ["H", 0.6667, 0.1667, 0.3398], ["H", 0.8333, 0.5, 0.3398], ["H", 0.0, 0.8333, 0.3398], ["H", 0.0, 0.3333, 0.3398], ["Si", 0.9942, 0.495, 1.0], ["Si", 0.1687, 0.8299, 0.0005], ["Si", 0.0014, 0.9958, 0.9997], ["Si", 0.1616, 0.3298, 0.9998], ["Si", 0.329, 0.6619, 0.001], ["Si", 0.3305, 0.168, 0.9997], ["Si", 0.4996, 0.5008, 0.0002], ["Si", 0.6673, 0.8331, 0.9991], ["Si", 0.4978, 0.0018, 0.9996], ["Si", 0.6642, 0.3313, 1.0], ["Si", 0.8369, 0.6685, 0.9993], ["Si", 0.831, 0.1637, 0.0003], ["C", 0.1629, 0.6615, 0.014], ["C", 0.3323, 0.001, 0.0134], ["C", 0.1642, 0.1653, 0.0136], ["C", 0.3309, 0.4964, 0.0135], ["C", 0.4985, 0.8328, 0.0128], ["C", 0.4992, 0.3331, 0.0135], ["C", 0.6681, 0.6671, 0.0129], ["C", 0.8341, 0.998, 0.0131], ["C", 0.6653, 0.1657, 0.0135], ["C", 0.8306, 0.4989, 0.0132], ["C", 0.0019, 0.8317, 0.0136], ["C", 0.9974, 0.3311, 0.0139], ["Si", 0.1656, 0.6654, 0.0548], ["Si", 0.3331, 0.0004, 0.0545], ["Si", 0.166, 0.1662, 0.0546], ["Si", 0.3326, 0.4989, 0.0547], ["Si", 0.4999, 0.8335, 0.0543], ["Si", 0.5, 0.3332, 0.0546], ["Si", 0.6672, 0.6669, 0.0543], ["Si", 0.8336, 0.9995, 0.0544], ["Si", 0.6663, 0.1665, 0.0546], ["Si", 0.8327, 0.4999, 0.0545], ["Si", 0.0002, 0.8331, 0.0546], ["Si", 0.9997, 0.333, 0.0547], ["C", 0.1667, 0.5, 0.0683], ["C", 0.3333, 0.8333, 0.0683], ["C", 0.1667, 1.0, 0.0683], ["C", 0.3333, 0.3333, 0.0683], ["C", 0.5, 0.6667, 0.0683], ["C", 0.5, 0.1667, 0.0683], ["C", 0.6667, 0.5, 0.0683], ["C", 0.8333, 0.8333, 0.0683], ["C", 0.6667, 1.0, 0.0683], ["C", 0.8333, 0.3333, 0.0683], ["C", 0.0, 0.6667, 0.0683], ["C", 0.0, 0.1667, 0.0683], ["Si", 0.1667, 0.5, 0.1095], ["Si", 0.3333, 0.8333, 0.1095], ["Si", 0.1667, 1.0, 0.1095], ["Si", 0.3333, 0.3333, 0.1095], ["Si", 0.5, 0.6667, 0.1095], ["Si", 0.5, 0.1667, 0.1095], ["Si", 0.6667, 0.5, 0.1095], ["Si", 0.8333, 0.8333, 0.1095], ["Si", 0.6667, 1.0, 0.1095], ["Si", 0.8333, 0.3333, 0.1095], ["Si", 0.0, 0.6667, 0.1095], ["Si", 0.0, 0.1667, 0.1095], ["C", 0.1667, 0.6667, 0.1232], ["C", 0.3333, 0.0, 0.1232], ["C", 0.1667, 0.1667, 0.1232], ["C", 0.3333, 0.5, 0.1232], ["C", 0.5, 0.8333, 0.1232], ["C", 0.5, 0.3333, 0.1232], ["C", 0.6667, 0.6667, 0.1232], ["C", 0.8333, 0.0, 0.1232], ["C", 0.6667, 0.1667, 0.1232], ["C", 0.8333, 0.5, 0.1232], ["C", 0.0, 0.8333, 0.1232], ["C", 0.0, 0.3333, 0.1232], ["Si", 0.1667, 0.6667, 0.1642], ["Si", 0.3333, 0.0, 0.1642], ["Si", 0.1667, 0.1667, 0.1642], ["Si", 0.3333, 0.5, 0.1642], ["Si", 0.5, 0.8333, 0.1642], ["Si", 0.5, 0.3333, 0.1642], ["Si", 0.6667, 0.6667, 0.1642], ["Si", 0.8333, 0.0, 0.1642], ["Si", 0.6667, 0.1667, 0.1642], ["Si", 0.8333, 0.5, 0.1642], ["Si", 0.0, 0.8333, 0.1642], ["Si", 0.0, 0.3333, 0.1642], ["C", 1.0, 0.5, 0.1778], ["C", 0.1667, 0.8333, 0.1778], ["C", 0.0, 0.0, 0.1778], ["C", 0.1667, 0.3333, 0.1778], ["C", 0.3333, 0.6667, 0.1778], ["C", 0.3333, 0.1667, 0.1778], ["C", 0.5, 0.5, 0.1778], ["C", 0.6667, 0.8333, 0.1778], ["C", 0.5, 1.0, 0.1778], ["C", 0.6667, 0.3333, 0.1778], ["C", 0.8333, 0.6667, 0.1778], ["C", 0.8333, 0.1667, 0.1778], ["Si", 1.0, 0.5, 0.2189], ["Si", 0.1667, 0.8333, 0.2189], ["Si", 0.0, 0.0, 0.2189], ["Si", 0.1667, 0.3333, 0.2189], ["Si", 0.3333, 0.6667, 0.2189], ["Si", 0.3333, 0.1667, 0.2189], ["Si", 0.5, 0.5, 0.2189], ["Si", 0.6667, 0.8333, 0.2189], ["Si", 0.5, 1.0, 0.2189], ["Si", 0.6667, 0.3333, 0.2189], ["Si", 0.8333, 0.6667, 0.2189], ["Si", 0.8333, 0.1667, 0.2189], ["C", 0.1667, 0.6667, 0.2327], ["C", 0.3333, 0.0, 0.2327], ["C", 0.1667, 0.1667, 0.2327], ["C", 0.3333, 0.5, 0.2327], ["C", 0.5, 0.8333, 0.2327], ["C", 0.5, 0.3333, 0.2327], ["C", 0.6667, 0.6667, 0.2327], ["C", 0.8333, 0.0, 0.2327], ["C", 0.6667, 0.1667, 0.2327], ["C", 0.8333, 0.5, 0.2327], ["C", 0.0, 0.8333, 0.2327], ["C", 0.0, 0.3333, 0.2327], ["H", 0.1667, 0.6667, 0.2559], ["H", 0.3333, 0.0, 0.2559], ["H", 0.1667, 0.1667, 0.2559], ["H", 0.3333, 0.5, 0.2559], ["H", 0.5, 0.8333, 0.2559], ["H", 0.5, 0.3333, 0.2559], ["H", 0.6667, 0.6667, 0.2559], ["H", 0.8333, 0.0, 0.2559], ["H", 0.6667, 0.1667, 0.2559], ["H", 0.8333, 0.5, 0.2559], ["H", 0.0, 0.8333, 0.2559], ["H", 0.0, 0.3333, 0.2559], ["O", 0.1677, 0.8379, 0.6317], ["Mg", 0.3211, 0.6653, 0.7051], ["O", 0.0954, 0.4732, 0.8509], ["O", 0.476, 0.3534, 0.9136], ["O", 0.3462, 0.0068, 0.6829], ["O", 0.2012, 0.3621, 0.8037], ["Y", 0.7909, 0.1011, 0.7654], ["O", 0.8233, 0.4963, 0.681], ["O", 0.9956, 0.1959, 0.7349], ["O", 0.2479, 0.992, 0.9074], ["O", 0.0222, 0.6687, 0.743], ["O", 0.881, 0.0396, 0.9106], ["O", 0.7187, 0.4581, 0.7398], ["Mg", 0.3272, 0.3494, 0.9421], ["Y", 0.3003, 0.5826, 0.827], ["Mg", 0.8157, 0.3057, 0.9421], ["O", 0.9347, 0.3572, 0.7823], ["O", 0.6701, 0.8351, 0.6322], ["Mg", 0.8807, 0.474, 0.7596], ["O", 0.2106, 0.5127, 0.7374], ["O", 0.1524, 0.3228, 0.9636], ["Mg", 0.484, 0.8287, 0.9496], ["O", 0.9682, 0.8385, 0.8652], ["O", 0.4989, 0.9992, 0.6312], ["Mg", 0.3372, 0.3445, 0.6574], ["Mg", 0.1085, 0.358, 0.7654], ["Mg", 0.5038, 0.1688, 0.6548], ["Y", 0.1412, 0.1396, 0.8173], ["Y", 0.838, 0.6464, 0.7139], ["O", 0.4988, 0.5004, 0.9644], ["O", 0.5115, 0.838, 0.6826], ["Mg", 0.8062, 0.1575, 0.8915], ["Mg", 0.4659, 0.5682, 0.8986], ["O", 0.5888, 0.9907, 0.7975], ["Mg", 0.5094, 0.9989, 0.7074], ["O", 0.6837, 0.6834, 0.6839], ["O", 0.1836, 0.0266, 0.7311], ["Mg", 0.8408, 0.1801, 0.703], ["O", 0.6944, 0.6733, 0.9055], ["Mg", 0.6677, 0.0032, 0.6534], ["O", 0.7287, 0.9045, 0.8591], ["Mg", 0.6666, 0.3205, 0.7077], ["O", 0.8327, 0.1639, 0.9648], ["Mg", 0.4926, 0.8418, 0.7654], ["O", 0.0065, 0.9905, 0.9636], ["O", 0.9632, 0.3544, 0.9069], ["Mg", 0.327, 0.1636, 0.7046], ["Mg", 0.5209, 0.8108, 0.8693], ["O", 0.1755, 0.8209, 0.9652], ["Mg", 0.6636, 0.4996, 0.6571], ["O", 0.0077, 0.8384, 0.6841], ["Mg", 0.3843, 0.9222, 0.8134], ["Y", 0.1936, 0.8734, 0.8678], ["O", 0.086, 0.1824, 0.8588], ["Mg", 0.1214, 0.3492, 0.8812], ["O", 0.5027, 0.5022, 0.6327], ["O", 0.3377, 0.6721, 0.6315], ["O", 0.1739, 0.1859, 0.6825], ["O", 0.0024, 0.0023, 0.6322], ["Mg", 0.1809, 0.8532, 0.7125], ["Y", 0.4492, 0.1371, 0.931], ["O", 0.4938, 0.0041, 0.9637], ["O", 0.6716, 0.88, 0.7456], ["Mg", 0.0073, 0.6683, 0.6573], ["Mg", 0.8372, 0.34, 0.6547], ["O", 0.8483, 0.6757, 0.9632], ["Mg", 0.1554, 0.3619, 0.7056], ["O", 0.3331, 0.1682, 0.6322], ["O", 0.6637, 0.3286, 0.9635], ["O", 0.5003, 0.3169, 0.6837], ["Y", 0.7403, 0.6753, 0.8605], ["Mg", 0.9355, 0.9977, 0.8729], ["O", 0.3591, 0.8136, 0.8504], ["Mg", 0.164, 0.5077, 0.655], ["O", 0.8361, 0.1662, 0.631], ["Mg", 0.9705, 0.3086, 0.8227], ["O", 0.2674, 0.4494, 0.9105], ["O", 0.5093, 0.7821, 0.9104], ["O", 0.6613, 0.8355, 0.9636], ["O", 0.3178, 0.7278, 0.7915], ["Mg", 0.1676, 0.9997, 0.6556], ["Mg", 0.9679, 0.5095, 0.8776], ["Mg", 0.6722, 0.8387, 0.7049], ["O", 0.1796, 0.686, 0.6805], ["O", 0.3594, 0.8337, 0.7332], ["Mg", 0.0308, 0.0452, 0.7118], ["O", 0.667, 0.3366, 0.6314], ["Mg", 0.7151, 0.851, 0.9231], ["O", 0.6599, 0.2026, 0.9071], ["Mg", 0.0067, 0.1739, 0.6543], ["Y", 0.6676, 0.508, 0.9372], ["O", 0.9182, 0.1004, 0.8063], ["Mg", 0.8417, 0.8364, 0.6567], ["Mg", 0.198, 0.6745, 0.756], ["O", 0.3243, 0.658, 0.9654], ["O", 0.6848, 0.1607, 0.732], ["O", 0.261, 0.0109, 0.8271], ["Mg", 0.9823, 0.1427, 0.9461], ["O", 0.0818, 0.6771, 0.9034], ["O", 0.3302, 0.1815, 0.9642], ["Mg", 0.7335, 0.0302, 0.8283], ["O", 0.9968, 0.3296, 0.6788], ["O", 0.8362, 0.6693, 0.6324], ["Mg", 0.4997, 0.6652, 0.6567], ["O", 0.7816, 0.4952, 0.8663], ["Y", 0.0509, 0.8405, 0.9343], ["Mg", 0.3338, 0.8377, 0.6551], ["O", 0.6712, 0.1663, 0.6777], ["O", 0.0009, 0.5046, 0.6314], ["O", 0.1702, 0.3377, 0.6313], ["O", 0.4864, 0.6127, 0.8558], ["O", 0.8431, 0.0055, 0.6847], ["O", 0.3231, 0.5081, 0.6805], ["Mg", 0.674, 0.2902, 0.8687], ["O", 0.979, 0.4797, 0.9642], ["Y", 0.154, 0.5503, 0.9333], ["O", 0.787, 0.2105, 0.8505]]}, "definitions": "The barrier for holes is the channel's valence edge less the insulator's, and that for electrons is the insulator's conduction edge less the channel's. By our own rule, the glass's valence edge passes over one filled level for every 20 anions, which in oxides usually puts it 0.2 to 0.7 eV under the highest, and with nitrogen can put it further. Its conduction edge passes over up to as many empty levels that are spread over fewer than ten atoms.", "run_times": ["r²SCAN and HSE06 on the channel's crystal (8 atoms): 8 s on 16 vCPUs (Intel Xeon).", "melt, quench and vibrations of the glass with PET-MAD, 6 runs (126 atoms): 1,035 to 3,420 s each on 4 vCPUs (AMD EPYC, Intel Xeon).", "r²SCAN relaxation of the glass in the DFT code, 6 runs (126 atoms): 81 to 481 s each on 16 vCPUs (AMD EPYC, Intel Xeon).", "levels of the glass in the DFT code, once with HSE06 and twice with dielectric-dependent PBE0, 6 runs (126 atoms): 301 to 694 s each on 16 vCPUs (AMD EPYC, Intel Xeon).", "melt and quench of the insulator on the channel with PET-MAD, 10 runs (285 atoms): 640 to 1,549 s each on 16 vCPUs (AMD EPYC, Intel Xeon).", "r²SCAN relaxation of the stack in the DFT code, 10 runs (381 atoms): 188 to 906 s each on 16 vCPUs (Intel Xeon)."]}